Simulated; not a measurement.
{"formula": "ScTiRh2", "space_group": "P4/mmm", "property": "orbital make-up of the electronic states", "method": {"name": "r²SCAN, with Löwdin's projections of the states", "program": "our DFT code", "known_error": "In our tests on 61 crystals, our DFT code and VASP agreed within 0.05 eV on a centre and 1 point on a share nine times in ten, but another choice of orbitals often changes a share by 10 to 60% of itself, and typically moves a centre by 0.1 eV, or by 0.3 for an early metal's d and 0.7 for a metal's p."}, "notes": ["Our DFT code projects the states on free atoms' orbitals, made orthogonal by Löwdin's method, and our own script averages over energy, so counts and shares are approximate.", "A shell's centre is the mean energy of the middle 80% of its filled states, over all its element's atoms, and its marks are the means around their 10% and 90% points. Its count includes its share of the bonds, so a formally empty shell has one too.", "Energies are from the Fermi level, and states are counted down to −12 eV, or −17 for Sc 3d and Ti 3d. A shell may have gaps between its marks, so its centre is a mean and needn't be a level. Weight in a distant band can pull a mark far out, and the centre too.", "Densities of states are of both spins, and are converged to about 5%, except beside narrow peaks and in dips. Those at the Fermi level are averaged over about 0.1 eV, so beside a steep edge they take in its tail.", "The rest of the states lies in shells that aren't named, such as most elements' outer s, or in no orbital, as between the atoms. Most metals' empty p shells aren't projected on, so their neighbours' counts and shares take in part of that weight.", "The d shell of Sc is wide enough to take in part of the neighbours' states, so its weight in the filled states and at the Fermi level can be too high."], "structure": {"cell": {"a": 3.068, "c": 6.672}, "sites": [["Sc", "1a", 0, 0, 0], ["Ti", "1b", 0, 0, 0.5], ["Rh", "2h", 0.5, 0.5, 0.2706]], "relaxed_in": "r²SCAN", "starting_structure": "a calculated one from the Alexandria database"}, "values": {"filled_shells": {"Sc 3d": {"electrons_per_atom": 1.8, "centre_eV": -2.71, "lower_mark_eV": -4.6, "upper_mark_eV": -0.6}, "Ti 3d": {"electrons_per_atom": 2.7, "centre_eV": -2.99, "lower_mark_eV": -4.8, "upper_mark_eV": -0.5}, "Rh 4d": {"electrons_per_atom": 8.4, "centre_eV": -3.32, "lower_mark_eV": -4.7, "upper_mark_eV": -1.9}}, "states_at_the_fermi_level_per_eV_per_atom": 0.69, "mean_states_per_eV_per_atom_in_ranges_from_the_fermi_level": {"−1.5 to 0 eV": 0.42, "−0.3 to 0 eV": 0.53, "0 to 0.3 eV": 0.95, "0 to 1.5 eV": 1.42}, "shares_at_the_fermi_level_percent": {"Ti 3d": 40, "Rh 4d": 31, "Sc 3d": 17, "the rest": 13}, "states_at_the_fermi_level_per_eV_per_atom_of_its_element": {"Sc 3d": 0.47, "Ti 3d": 1.09, "Rh 4d": 0.42}}, "ground_state": {"method": "r²SCAN", "program": "our DFT code", "energy_above_hull_meV_per_atom": 18, "magnetic_order": "none"}, "notes_on_the_results": {"notes": ["Within 1.5 eV of the Fermi level the density of states, per eV and atom and averaged over about 0.1 eV, is highest (2.07) at the upper end of that range. Within 1.5 eV of the Fermi level it is lowest (0.29) at −0.90 eV."]}, "run_times": {"this_property": ["Our DFT code, r²SCAN single point with density of states (4 atoms, 864 k-points, 4,410-point k-mesh for the density of states): 23 s on 4 vCPUs (AMD EPYC)."]}}